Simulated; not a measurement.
{"property": "adsorption energy", "adsorbate": "hexyne", "adsorbate_name": "3-hexyne", "adsorbate_formula": "C6H10", "surface": "α-cristobalite SiO₂(101) with 4.9 single silanols per nm²", "series": ["Adsorption of hexyne on hydroxylated crystalline oxides, changing the oxide", "Adsorption of hexyne on the metals, nitrides and oxides that meet in selective deposition, changing the surface"], "definition": "The energy of the slab with one adsorbate, less those of the relaxed clean slab and the free adsorbate, so that a negative one means binding. It has no zero-point, thermal or spin–orbit term.", "method": "Plane-wave PAW DFT, with a dipole correction and Gaussian smearing of 0.01 eV, extrapolated to none. r²SCAN+rVV10 relaxed the slabs at a cutoff of 570 eV with the Γ point. rev-vdW-DF2, RPBE-D3, HSE06-D3 and ωB97M-V are self-consistent single points on those structures, at 510 eV (570 for ωB97M-V). D3 is the dftd3 library's, with zero damping for RPBE and Becke–Johnson damping for HSE06. The free adsorbate is in a box, at Γ, relaxed from a conformer that the learned potential OrbMol chose. The DFT code's cutoffs are the middle of a smooth edge, and its single points have its search for lower electronic states. The slab's runs have no spin, and that with the adsorbate was tested for a magnetic state.", "slab": "The slab was cut from the bulk crystal, with two sheets of tetrahedra. Its lowest layers are held at the bulk's places, and their cut bonds are capped with H. Its top was annealed with the learned potential PET-MAD-S 1.6, and r²SCAN+rVV10 then chose among several forms. Its cell has 64 O, 32 Si and 16 H, and one adsorbate on one side, which is 0.61 per nm².", "search": "The learned potential PET-MAD with D3 and another learned potential proposed poses from 240 starts and 48 further moves. DFT took a few steps in 10 trials, and went on to relax 5. The search was for the whole molecule, and didn't look for its reactions, whose products may lie much lower. Starts were put in contact, so a barrier may lie between the gas and a structure here.", "known_errors": "Against 14 measured energies of small molecules on hydroxylated silica, r²SCAN+rVV10 failed our check. It missed them by 0.51 eV on average (95% of their mean), mostly binding too strongly, and changes between like cases by 0.30 eV (326%). The other methods' errors in the energies were 83% in rev-vdW-DF2, 78% in RPBE-D3, 101% in HSE06-D3 and 93% in ωB97M-V. All but one of those cases set a powder against the best site of a small patch of glass, which has deep hollows and strained Si. They leave out additions across a Si–O bond, by a rule made after the first results. On quartz, the one crystal, r²SCAN+rVV10's error was 5%. In 76 adsorptions of molecules on silicon and, less often, its oxide and nitride, mostly weak ones, the mean differences from our values corrected to CCSD(T) were 8% (0.05 eV) for r²SCAN+rVV10, 10% for rev-vdW-DF2, 12% for ωB97M-V, 15% for RPBE-D3 and 17% for HSE06-D3. In 70 random cases, two searches that were at least as thorough as this one differed by over 0.05 eV in five (by up to 1.2 eV, or about 50%), and in a sixth only one of them found a minimum with the molecule whole. So a lower structure is missed in a few per cent or more. In 25 cases, 1.3 to 2 times the area moved the energy by 0.02 eV on average (1%), and 0.19 at most. In 27 cases on nine crystalline faces, a slab half as thick again moved it by 0.01 eV on average (1%) and 0.08 at most, but on rutile TiO₂(110) the thickness moved it by up to 0.3 eV (12%).", "adsorption_energy_eV": {"r²SCAN+rVV10": -0.72, "rev-vdW-DF2": -0.64, "RPBE-D3": -0.67, "HSE06-D3": -0.77, "ωB97M-V": -0.72}, "agreement": "The 5 functionals agree on the sign. They span 0.13 eV, or 18% of r²SCAN+rVV10's value.", "log10_of_the_desorption_rate_per_s": {"about": "Only an estimate, which takes the binding energy for the barrier. Its prefactor of 1e16 per second is assumed, and could be off by two or three powers of ten. Each 0.1 eV of error in the energy is about another, and r²SCAN+rVV10 mostly binds too strongly, so the true rate is probably higher, and may lie outside the range. A reaction may come first.", "150 °C": {"r²SCAN+rVV10": 7, "range_over_the_functionals": [7, 8]}, "300 °C": {"r²SCAN+rVV10": 10, "range_over_the_functionals": [9, 10]}}, "in_r²SCAN+rVV10": {"geometry": {"about": "A bond here is a distance within 0.4 Å of the sum of two covalent radii, or 0.3 Å with H.", "binding": "No atom of it is within bonding distance of the surface, and it has no ordinary hydrogen bond.", "pair_that_comes_nearest_to_a_bond_ang": {"adsorbate C to surface H": 2.12}, "height_of_its_lowest_C_over_the_outermost_O_ang": 1.58, "largest_move_in_the_slab_but_for_H_ang": {"O": 0.32}, "shortest_distance_to_its_periodic_images_ang": 7.37}, "parts_of_the_energy_eV": {"straining_the_slab": 0.1, "straining_the_adsorbate": 0.01, "joining_the_two_in_those_shapes": -0.83}, "rVV10's_term_within_the_whole_eV": -0.32, "bader_charges_e": {"net_on_the_adsorbate's_atoms": 0.05}, "dipole_of_the_free_adsorbate_debye": 0.13, "shift_of_the_vacuum_level_on_adsorption_eV": -0.19, "other_relaxed_structures": [{"binding": "It has become C6H11O (with OH from the slab, bonded to the surface's Si). Within the slab 1 Si–O bond opened.", "energy_from_the_same_zero_eV": -0.59}], "structure": {"about": "In Å, from the slab's nearest atom, with z along the outward normal.", "cell_ang": [[12.857, 0.0, 0.0], [-2.052, 12.692, 0.0], [0.0, 0.0, 32.0]], "adsorbate": ["C -2.69 0.68 1.17", "C -2.56 -0.84 1.37", "C -1.18 -1.31 1.30", "C -0.04 -1.71 1.25", "C 1.31 -2.24 1.19", "C 1.36 -3.76 1.41", "H -2.15 1.22 1.95", "H -3.74 0.97 1.21", "H -2.28 0.98 0.21", "H -3.16 -1.36 0.62", "H -2.97 -1.12 2.35", "H 1.76 -2.00 0.22", "H 1.93 -1.74 1.95", "H 0.97 -4.02 2.39", "H 2.39 -4.10 1.33", "H 0.77 -4.27 0.65"], "nearest_atoms_of_the_slab": ["H 0.00 0.00 0.00", "O 3.97 -2.71 -0.71", "O -3.96 -0.69 -1.76", "O -0.24 -3.88 -1.76", "O -2.77 1.64 -2.35", "O 0.93 -1.53 -2.32", "H 2.96 0.46 -0.14", "H -2.42 3.68 -0.43", "O -5.50 -2.43 -0.43", "O 0.31 0.54 -0.75", "O -3.33 3.71 -0.76", "H -5.29 -3.37 -0.37", "O -1.85 -5.60 -0.43", "Si -2.91 0.08 -2.73", "H 4.85 -2.46 -0.41", "O 2.28 -3.71 -2.47", "Si -5.22 -1.69 -1.85", "O -1.44 -0.56 -2.52", "Si 0.81 -3.09 -2.71", "H -1.49 -6.48 -0.28", "H 0.28 3.11 -0.24", "Si -3.58 3.03 -2.22", "Si -1.51 -4.88 -1.85", "Si 3.82 -3.31 -2.21", "Si 0.09 -0.15 -2.21", "O 3.80 0.89 -0.33", "O -0.16 3.95 -0.43", "O -2.83 -4.01 -2.20"]}}, "orbital_levels_from_the_vacuum_eV": {"about": "A thin slab's edges differ from a thick crystal's, and may be those of either face. An empty level within 1.2 eV of the vacuum is left out.", "r²SCAN+rVV10": {"clean_slab_over_the_whole_zone": {"highest_filled": -8.31, "lowest_empty": -1.59}, "free_adsorbate": {"highest_filled": -6.05}, "with_the_adsorbate_on_the_mesh": {"highest_filled": -6.53, "lowest_empty": -1.39, "shares_of_those_on_the_adsorbate": [0.97, 0.09]}}, "HSE06": {"clean_slab_over_the_whole_zone": {"highest_filled": -9.17, "lowest_empty": -1.4}, "free_adsorbate": {"highest_filled": -6.67}, "with_the_adsorbate_on_the_mesh": {"highest_filled": -7.13, "shares_of_those_on_the_adsorbate": [0.97]}}}, "runs_below": "They are those on the slab with its adsorbate, and any that ran out of memory. The references' had like inputs, and are left out with their warnings. The first steps were stopped after six on purpose, which the DFT code can call a failure.", "run_times": ["run in the DFT code that needed more memory, 4 runs: 30 to 122 s each on 8 vCPUs (AMD EPYC).", "relaxations with a learned potential, and not DFT (128 atoms): 51 s on one shared H100.", "search for poses with the learned potential PET-MAD-S 1.6.0 and D3 (128 atoms): 1,751 s on 16 vCPUs (AMD EPYC).", "r²SCAN+rVV10 first steps from several poses in the DFT code, 3 runs (128 atoms): 195 to 402 s each on 8 vCPUs (AMD EPYC).", "r²SCAN+rVV10 relaxation, 4 runs (128 atoms): 46 to 423 s each on 8 vCPUs (AMD EPYC).", "r²SCAN+rVV10 single point, 3 runs (128 atoms): 79 to 133 s each on 16 vCPUs (AMD EPYC).", "rev-vdW-DF2 and RPBE single points (128 atoms): 57 s on 8 vCPUs (AMD EPYC).", "HSE06 single point (128 atoms): 12 s on one H200.", "ωB97M-V single point (128 atoms): 30 s on one H200."]}